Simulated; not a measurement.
{"material": "amorphous As₈Se₈₇S₅", "nominal_atomic_percent": {"As": 8.0, "S": 5.0, "Se": 87.0}, "how_its_cells_were_made": "A learned potential (a NEP) cooled 6 melts of about 100 atoms (starting temperature 1200 K) at 0.7 K/ps, under 0.3 GPa, and another, PET-MAD, annealed them. VASP, in r²SCAN+rVV10 without spin, then relaxed each glass's atoms and volume at 0 K. The melts were cooled under a load, which was chosen to bring six trial glasses near their measured densities. So fast a quench leaves more disorder than a real glass has, and the composition may really crystallise or unmix.", "cell": "Number 4 of 6. One cell's values scatter about the glass's.", "atoms_in_the_cell": {"As": 8, "S": 5, "Se": 87}, "structure": {"method": "A learned potential's quench, last relaxed in r²SCAN+rVV10 by our DFT code.", "cubic_cell_side_angstrom": 14.652, "positions_angstrom": {"As": [[12.13, 14.18, 3.56], [5.81, 12.55, 13.45], [11.27, 11.84, 9.94], [9.33, 0.86, 5.32], [9.41, 6.15, 6.44], [0.4, 4.32, 11.04], [6.7, 9.32, 5.79], [11.65, 8.42, 14.04]], "S": [[3.46, 2.69, 1.93], [12.14, 9.71, 1.2], [3.12, 5.65, 13.03], [1.35, 10.99, 8.62], [7.16, 12.1, 11.62]], "Se": [[13.18, 13.35, 9.62], [10.45, 6.78, 9.75], [3.37, 4.86, 2.22], [2.44, 7.47, 11.92], [8.61, 4.73, 12.23], [11.35, 13.59, 14.37], [2.96, 8.71, 1.45], [12.64, 6.58, 9.08], [8.69, 0.18, 9.53], [12.18, 6.3, 0.42], [10.42, 11.66, 13.42], [12.19, 8.45, 3.02], [7.46, 3.66, 13.99], [3.3, 10.72, 12.07], [12.1, 5.16, 12.98], [3.69, 12.98, 12.38], [10.03, 3.85, 6.8], [7.1, 14.37, 1.44], [1.75, 12.34, 2.49], [9.98, 1.68, 1.31], [9.92, 13.45, 4.14], [9.94, 14.57, 11.45], [5.0, 3.03, 5.58], [11.11, 0.7, 6.95], [10.37, 8.91, 10.98], [3.67, 13.56, 7.64], [13.54, 12.73, 4.92], [12.79, 7.38, 6.84], [7.49, 6.73, 11.63], [0.92, 9.83, 6.79], [6.46, 0.19, 13.85], [10.67, 11.53, 7.61], [9.33, 7.76, 14.48], [13.58, 12.94, 0.12], [2.69, 3.9, 11.74], [8.84, 8.88, 2.74], [8.28, 6.58, 2.95], [2.06, 3.16, 7.57], [0.05, 14.02, 13.03], [5.77, 12.22, 9.92], [5.35, 2.04, 9.09], [8.97, 9.52, 4.99], [3.47, 0.68, 9.3], [8.39, 11.48, 8.23], [6.3, 4.69, 4.51], [10.72, 2.13, 11.95], [10.05, 5.67, 4.14], [6.96, 6.02, 6.33], [3.7, 11.13, 5.66], [6.03, 11.63, 5.81], [8.0, 9.48, 13.56], [5.26, 13.22, 2.31], [1.0, 5.28, 6.97], [4.42, 6.0, 9.44], [4.72, 10.18, 10.07], [3.64, 7.67, 7.98], [6.78, 6.01, 9.46], [14.18, 4.06, 13.24], [12.47, 9.88, 10.69], [0.08, 2.1, 8.09], [0.13, 2.0, 10.47], [8.53, 11.33, 0.23], [7.62, 9.25, 8.06], [0.6, 8.1, 13.25], [7.36, 0.11, 6.52], [0.47, 0.74, 2.31], [14.37, 11.34, 3.27], [14.61, 5.66, 3.19], [2.75, 12.95, 4.51], [1.31, 5.46, 1.27], [6.86, 1.3, 10.68], [5.89, 0.99, 4.9], [2.15, 1.79, 3.51], [11.67, 2.98, 10.02], [13.21, 9.67, 6.81], [2.88, 6.36, 6.15], [1.37, 9.77, 0.09], [12.32, 1.46, 5.05], [13.58, 2.65, 2.21], [0.08, 12.55, 11.22], [8.83, 3.75, 1.23], [5.02, 9.55, 0.67], [9.56, 3.77, 9.09], [14.46, 7.97, 3.55], [12.14, 2.14, 0.44], [5.86, 10.9, 2.4], [1.36, 13.09, 7.95]]}}, "density": {"method": "The volume that VASP's r²SCAN+rVV10 gave after the learned potential's quench.", "known_error": "It was about 4% under the measured density in 32 chalcogenide glasses and films.", "g_per_cm3": 4.03}, "thermal_conductivity": {"method": "Calculated by the harmonic theory of Allen and Feldman, in r²SCAN+rVV10 without spin, by our plane-wave PAW DFT code. That relaxed the cell's atoms again at its volume, to 0.003 eV/Å, and found its force constants by perturbation theory, at 300 eV and Γ. They were interpolated to 4×4×4 wavevectors, with the long-ranged forces of the Born charges. A mode's diffusivity sums its couplings to the others by the heat flux, and we gave that sum's delta function a Gaussian's standard deviation of 0.34 meV, which is four spacings of the lower half of the modes. The modes have Bose–Einstein statistics, and the structure is frozen at every temperature. Anharmonicity, the long free paths of sound waves, any electrons' heat and a film's interfaces are left out.", "known_error": "It usually reads low, and it failed its check on changes. For about 35 chalcogenide glasses and films at room temperature, it gave a median of about 0.75 of the measured value, and 0.6 to 1.15 for eight in ten. Most bulk selenides read about 0.7, as did Ge₂Sb₂Te₅, the best-measured film, while one laboratory's films and two Te-rich glasses mostly read high. It followed the changes among bulk Ge–Ga–Se glasses, but among like tellurides it did worse than assuming none. Other temperatures are unchecked, and many such glasses soften or crystallise below 600 K.", "at_300_k_w_per_m_k": 0.125, "along_x_y_and_z_at_300_k_w_per_m_k": [0.132, 0.129, 0.114], "by_temperature_w_per_m_k": {"100 K": 0.116, "150 K": 0.122, "200 K": 0.124, "250 K": 0.125, "300 K": 0.125, "400 K": 0.126, "500 K": 0.126, "600 K": 0.126}}, "dielectric_response": {"method": "Perturbation theory in r²SCAN+rVV10 by our DFT code, on one shifted k-point, with the ions' part from the harmonic modes at Γ. One soft mode can dominate that part in a cell.", "known_error": "These weren't checked against measurements, and defect levels in a quenched cell's gap can inflate them. In 99 chalcogenide cells the electronic constant was a median 6% above that of a method in VASP, and the static one 9%.", "electronic_dielectric_constant": 6.99, "static_dielectric_constant": 8.54, "mean_born_charges_e": {"As": 1.62, "S": -0.49, "Se": -0.12}}, "run_times": ["r²SCAN+rVV10 relaxation, perturbation theory with a field and Allen–Feldman sums in our DFT code (100 atoms): 1,139 s on 16 vCPUs (AMD EPYC)."]}